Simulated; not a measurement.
{"formula": "Y4RuAg", "space_group": "F-43m", "property": "plasma frequency and Fermi velocity", "method": {"name": "r²SCAN", "program": "The DFT code and BoltzTraP2 26.3.1", "known_error": "In our tests on 28 metals, its plasma frequencies missed the measured ones by 13% in the median and were mostly too high, most of all in the magnets Fe and FeSn, at 1.7 and 2.6 times the measured."}, "notes": ["BoltzTraP2 interpolated the bands from 20 irreducible k-points. The sums over the Fermi surface are at 300 K, without spin–orbit coupling. The plasma frequency is Drude's, unscreened. All electrons are taken to have one mean free path λ, which isn't calculated. Correlations that make electrons heavier are left out."], "values": {"plasma_frequency_eV": 1.15, "rms_fermi_velocity_1e5_m_per_s": 1.02, "resistivity_times_mean_free_path_1e-16_ohm_m2": 41.8}, "structure": {"cell": {"a": 13.502}, "sites": [["Y", "16e", 0.0989, 0.0989, 0.0989], ["Y", "24f", 0.3111, 0, 0], ["Y", "24g", 0.5611, 0.25, 0.25], ["Ru", "16e", 0.8899, 0.8899, 0.8899], ["Ag", "16e", 0.3305, 0.3305, 0.3305]], "relaxed_in": "r²SCAN", "starting_structure": "a calculated one from the Alexandria database"}, "ground_state": {"method": "r²SCAN", "program": "dft", "energy_above_hull_meV_per_atom": 30, "magnetic_order": "none"}, "notes_on_the_results": {"notes": ["On their own k-mesh, these sums have 1.25 states per eV and atom at the Fermi level."]}, "run_times": {"this_property": ["r²SCAN single point with band energies, 3 runs (24 atoms, 4×4×4 k-mesh): from 9 s (bands at 10 k-points) to 3.4 min (bands at 320 k-points) on 16 vCPUs, summing to 3.8 min.", "BoltzTraP2, band interpolation and Boltzmann transport, 2 runs (24 atoms): 3 s (12 bands, 10 irreducible k-points) and 3 s (13 bands, 20 irreducible k-points) on 4 vCPUs (AMD EPYC).", "Together these used 61 vCPU-minutes."]}}